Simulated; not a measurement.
{"formula": "Na3Ba(NO3)4", "space_group": "R32", "property": "magnetic ground state among collinear orders", "method": {"name": "r²SCAN", "program": "dft", "known_error": "On oxides and halides that come out as metals without a U in our tests, it told rightly whether a magnet has a net moment or is an antiferromagnet in 25 of 44, and gave moments to 32 of 38 that have no magnetic order. Its competing phases and elements may have used any of our builds. Put on one zero, their energies agreed within 0.13 meV per atom in nine of ten, but about one magnetic run in fifty ended in another state."}, "notes": ["The moments are spins alone, and a site's is that within a sphere whose radius is about 0.4 of its atom's shortest bond.", "A label such as N2 counts that element's sites, in the structure's order.", "The polarisation is averaged over about 0.1 eV.", "Without a U, r²SCAN can turn an insulating oxide or halide with moments into a metal.", "r²SCAN can give a metal moments that are too large, or that the real one lacks, and can choose the wrong order."], "caution": "Some of these results are doubtful; see the notes after them.", "structure": {"cell": {"a": 10.331, "c": 8.817}, "sites": [["Na", "9d", 0.5412, 0, 0], ["Ba", "3a", 0, 0, 0], ["N", "3b", 0, 0, 0.5], ["N", "9e", 0.4542, 0, 0.5], ["O", "9e", 0.5775, 0, 0.5], ["O", "9e", 0.8786, 0, 0.5], ["O", "18f", -0.0017, 0.2108, 0.8243]], "relaxed_in": "r²SCAN", "starting_structure": "a calculated one from the Alexandria database"}, "values": {"magnetic_order": "ferromagnetic", "kind_of_order_is_decided_in_this_method": false, "net_moment_μB_per_formula_unit": 1.0, "magnetisation_T": 0.043, "site_moments_μB": {"N2": 0.11}, "spin_polarisation_at_fermi_level_percent": 100, "whole_band_gap_of_the_insulating_spin_eV": 3.63, "list_of_orders": [{"order": "parallel spins", "energy_meV_per_magnetic_atom": 0}, {"order": "no moments", "energy_meV_per_magnetic_atom": 34}]}, "ground_state": {"method": "r²SCAN", "program": "dft", "energy_above_hull_meV_per_atom": 72}, "notes_on_the_results": {"notes": ["By their coarse meshes of k-points, the list's energies can be several meV off.", "The magnetic order is undecided, since a rougher run with opposed spins, which are slight within the atomic spheres, ended near or below parallel spins and wasn't followed up. The values are for the lowest of the other states.", "No state is clearly lower than this one, of those found from seven collinear starts. The list's distances and energies, per magnetic atom, are from rougher runs with fewer k-points, on the structure relaxed from parallel spins. With the two compared states relaxed and with the full k-points, the best other state lies 33 meV per magnetic atom higher. One rougher run, whose opposed spins are slight within the atomic spheres, ended 3.7 meV per magnetic atom above parallel spins, and isn't counted among the other states. So parallel spins may lead by less or not at all. The atoms that count as magnetic here are 3/4 of the N.", "It is a half-metal, with its gap in the minority spin."]}}